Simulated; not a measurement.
{"formula": "Sr(OH)2", "space_group": "Pnma", "property": "relaxed structure and ground state", "method": {"name": "vdW-DF3-opt2", "program": "VASP 6.6.1", "in_general": "The crystal is relaxed with density functional theory in VASP, a plane-wave PAW code, using vdW-DF3-opt2, a nonlocal van der Waals functional, with spin. DFT starts from a learned potential's guess (PET-MAD or PET-OMat) where that lies near the starting structure, and from the starting structure too where the guess goes far. A few collinear magnetic orders are tried wherever a moment survives, and the relaxation keeps the starting symmetry unless such an order lowers it. All this is at 0 K, for perfectly ordered crystals, without zero-point energy, spin–orbit coupling or a Hubbard U. VASP gives the energies, forces and stresses, and our own optimiser moves the atoms and the cell, with the stress corrected for the finite cutoff."}, "structure": {"cell": {"a": 9.821, "b": 3.895, "c": 6.005}, "sites": [["Sr", "4c", 0.1596, 0.25, 0.1026], ["O", "4c", 0.3754, 0.25, 0.874], ["O", "4c", 0.3938, 0.25, 0.3466], ["H", "4c", 0.4079, 0.25, 0.1839], ["H", "4c", 0.4747, 0.25, 0.8712]], "relaxed_in": "vdW-DF3-opt2", "starting_structure": "a calculated one from the Materials Project", "before_relaxation": {"space_group": "Pnma", "cell": {"a": 9.838, "b": 3.913, "c": 6.011}, "sites": [["Sr", "4c", 0.1595, 0.25, 0.1024], ["O", "4c", 0.3752, 0.25, 0.8731], ["O", "4c", 0.3937, 0.25, 0.3457], ["H", "4c", 0.4079, 0.25, 0.1849], ["H", "4c", 0.4735, 0.25, 0.8713]]}}, "values": {"volume_Å3_per_atom": 11.49, "density_g_per_cm3": 3.52, "formation_energy_eV_per_atom": -1.957, "band_gap_eV": 4.08, "least_direct_gap_eV": 4.25, "magnetic_order": "none"}, "notes_on_the_results": {"notes": ["Relaxed Sr(OH)₂: space group Pnma, 20 atoms in the primitive cell, 11.49 Å³ per atom, 3.52 g/cm³", "Neighbours: Sr has 7 O at 2.53 to 2.73 Å. O1 has 1 H at 0.98 Å and 3 Sr (1 at 2.53 and 2 at 2.56 Å). O2 has 1 H at 0.99 Å and 4 Sr (2 at 2.54, 1 at 2.63 and 1 at 2.73 Å). H1 has 1 O at 0.99 Å, and faces 1 O at 1.89 Å (O–H···O 162°). H2 has 1 O at 0.98 Å, and faces 2 O at 2.68 Å (O–H···O 119°). The shortest Sr–Sr distance is 3.89 Å.", "Formation energy: −1.957 eV per atom, from fcc Sr (space group Fm-3m), O₂ molecules and H₂ molecules.", "Magnetism: no moments survive from a start with parallel spins.", "Band gap (vdW-DF3-opt2): 4.08 eV, indirect, from the zone-boundary point k = (0, 0, 0.5) to Γ. The least direct gap is 4.25 eV, at Γ. Here k is in the reciprocal axes of the conventional cell."]}, "run_times": {"this_calculation": ["VASP, vdW-DF3-opt2 single point, 2 runs (20 atoms): 38 s (24 k-points, spin-polarised, light settings) and 68 s (108 k-points) on 32 vCPUs.", "The learned potential PET-OMat, finite-difference Hessian to precondition DFT's relaxation (20 atoms): 21 s on 4 vCPUs (Intel Xeon).", "VASP, vdW-DF3-opt2 relaxation (20 atoms, 24 k-points, 4 steps): 22 min on 32 vCPUs (AMD EPYC).", "VASP, vdW-DF3-opt2 single point with band energies (20 atoms, 40 k-points, bands at 101 k-points): 2.5 min on 32 vCPUs (Intel Xeon).", "Together these used 14 vCPU-hours."]}}